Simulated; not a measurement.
{"formula": "Sm2MnTiO6", "space_group": "P2_1/c", "property": "magnetic ground state among collinear orders", "method": {"name": "r²SCAN+U (U = 1.7 eV on Mn and 1.4 eV on Ti)", "program": "our DFT code", "known_error": "On oxides and halides with a U in our tests, it told rightly whether a magnet has a net moment or is an antiferromagnet in 158 of 184, missed measured ordered moments by 0.3 μB on average, and gave an order to 10 of 11 that really have none. Its competing phases and elements may have used one too. Put on one zero, their energies agreed within 0.13 meV per atom in nine of ten, but about one magnetic run in fifty ended in another state."}, "notes": ["The moments are spins alone, and a site's is that within a sphere whose radius is about 0.4 of its atom's shortest bond.", "Sm is calculated as trivalent, with its 4f electrons held in the core, so their moment and levels are left out. Its PAW file is pslibrary's, regenerated with an added f projector that was set by agreement with VASP.", "Sm's empty 4f level may really lie below the conduction band, and narrow the gap.", "In our tests on oxides of divalent Mn or Ni, the gap in r²SCAN with a U was mostly too narrow, by up to 1.8 eV."], "caution": "Some of these results are doubtful; see the notes after them.", "structure": {"cell": {"a": 5.429, "b": 5.737, "c": 9.486, "beta": 124.56}, "sites": [["Sm", "4e", 0.2307, 0.0645, 0.7482], ["Mn", "2a", 0, 0, 0], ["Ti", "2d", 0.5, 0, 0.5], ["O", "4e", 0.1539, 0.1846, 0.447], ["O", "4e", 0.2577, 0.7108, 0.4389], ["O", "4e", 0.3722, 0.0416, 0.2617]], "relaxed_in": "r²SCAN+U (U = 1.7 eV on Mn and 1.4 eV on Ti)", "starting_structure": "a measured one from the Crystallography Open Database"}, "values": {"magnetic_order_without_4f_moments": "antiferromagnetic", "kind_of_order_is_decided_in_this_method": true, "net_moment_without_4f_moments_μB_per_formula_unit": 0.0, "site_moments_without_4f_moments_μB": {"Mn": [4.17, -4.17]}, "list_of_orders": [{"order": "the ground state's order (spins opposed in none of the Mn–Mn pairs at 5.43 Å, half at 5.54 Å and all at 5.74 Å)", "energy_meV_per_magnetic_atom": -2.9}, {"order": "spins opposed in all of the Mn–Mn pairs at 5.43 Å, none at 5.54 Å and none at 5.74 Å", "energy_meV_per_magnetic_atom": -2.7}, {"order": "spins opposed in all of the Mn–Mn pairs at 5.43 Å, all at 5.54 Å and none at 5.74 Å", "energy_meV_per_magnetic_atom": -2.6}, {"order": "spins opposed in all of the Mn–Mn pairs at 5.43 Å, half at 5.54 Å and none at 5.74 Å", "energy_meV_per_magnetic_atom": -2.0}, {"order": "parallel spins", "energy_meV_per_magnetic_atom": 0}]}, "ground_state": {"method": "r²SCAN+U", "program": "our DFT code", "energy_above_hull_meV_per_atom": 0}, "notes_on_the_results": {"notes": ["By their coarse meshes of k-points, the list's energies can be several meV off.", "Spins are parallel out to 5.43 Å, and opposed in half of the Mn–Mn pairs at 5.54 Å and in half at 5.57 Å. The spins form (010) layers 2.9 Å apart, two up and two down.", "This is the lowest state found from eight collinear starts. The list's distances and energies, per Mn, are from rougher runs with fewer k-points, on the structure relaxed from parallel spins. With the full k-points, and relaxed only where that promised a gain, this state lies 2.8 meV per Mn below parallel spins. Relaxing this order promised next to no gain, so its structure is the one to which the parallel start relaxed. The list leaves out further states, from −1.3 up."]}}